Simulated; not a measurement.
{"formula": "Y8Sb3Te4S", "space_group": "R-3m", "property": "Bader charges", "method": {"name": "r²SCAN+rVV10, with Bader's analysis of the density", "program": "our DFT code", "known_error": "In our tests on over 100 crystals, our DFT code's and VASP's mean charges of an element differed by 0.01 e in the median, and by about 0.3 e at most, in perchlorates, where our DFT code's match a calculation with all the electrons."}, "notes": ["Sites are numbered by element in the order of the structure's list, and are given only where an element's atoms differ by 0.05 e or more.", "A Bader charge is not an oxidation state: in a salt it's usually smaller, and in an alloy it also counts how the atoms share the space.", "Our own script averages the atoms' charges, and gives any maximum of the density on a bond between two like atoms of a non-metal or metalloid to those atoms.", "Electrons between the atoms, as in an electride, count as an atom's unless the density has a maximum there.", "The values leave out spin–orbit coupling."], "values": {"mean_charges_e": {"Y": 1.68, "Sb": -1.9, "Te": -1.49, "S": -1.82}, "charges_of_unlike_sites_e": {"Te1": -1.41, "Te2": -1.52}, "mean_basin_volumes_Å3": {"Y": 16.9, "Sb": 40.6, "Te": 41.2, "S": 30.1}}, "structure": {"cell": {"a": 8.574, "c": 21.308}, "sites": [["Y", "6c", 0, 0, 0.2461], ["Y", "18h", 0.1573, 0.8427, 0.5752], ["Sb", "9d", 0.5, 0, 0.5], ["Te", "3a", 0, 0, 0], ["Te", "9e", 0.5, 0, 0], ["S", "3b", 0, 0, 0.5]], "relaxed_in": "r²SCAN+rVV10", "starting_structure": "a calculated one from the Alexandria database"}, "ground_state": {"method": "r²SCAN+rVV10", "program": "our DFT code", "energy_above_hull_meV_per_atom": 36, "magnetic_order": "none"}, "run_times": {"this_property": ["Our DFT code, r²SCAN+rVV10 single point with Bader charges (16 atoms, 8×8×8 k-mesh): 40 s on 16 vCPUs (Intel Xeon)."]}}